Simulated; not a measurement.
{"property": "migration barrier of a dopant or an impurity", "host": "Y3Al5O12", "host_structure": "garnet", "guest": "Ga", "defect": "interstitial Ga", "charge": 3, "unpaired_electrons": 0, "choice_of_charge": "A rough first look in r²SCAN tried the charges +3 and +1. This one was taken as the lowest of those over part of the gap. It needn't be the stable one at a given Fermi level.", "definition": "The highest point of the lowest path that was found on which the guest can travel without end in at least one direction, counted from the defect's lowest form (a form is a relaxed local minimum), at a fixed charge and spin. As for diffusion in equilibrium, the path needn't pass through that form, though a guest that starts there has to get out of it first. The guest may take a host atom's site while that atom stays beside it (within 3.3 Å for the lowest form, unless the path has a lower one, and about 4.7 Å on the way, or 0.3 Å more in the larger cell). It leaves out the energy to form the defect, and any trapping at others.", "method": "Plane-wave PAW DFT in our DFT code, on the host's r²SCAN lattice, with the supercell fixed and all atoms free. Forms were relaxed from many starts and joined by climbing-image elastic bands, in r²SCAN at 420 eV, in 80 sites with one mean-value k-point. The search then went on from its low forms and hops in 320 sites with the Γ point. In all it took 175 relaxations and 139 bands in r²SCAN. r²SCAN's barrier is from single points on the deciding structures, at 520 eV with one mean-value k-point. HSE06's adds to each of those the change from r²SCAN to HSE06 in the 80-site cell, where both relaxed the forms and the bands. HSE06 had no search of its own. The barrier has no spin polarisation. Single points at 420 eV, with the searches' k-points, then tested the lowest form and the highest saddle against r²SCAN's triplet and, if that lay under 2.5 eV above, against a start with opposite spins. Warnings about magnetism can come from those. A charged cell has a uniform background, and no correction, which would nearly cancel in a barrier. There is no zero-point, thermal, spin–orbit or added dispersion term.", "known_errors": "Against measured barriers of interstitials, r²SCAN missed 13 in covalent semiconductors, mostly silicon, by 0.11 eV on average (at worst 0.75 too low); 5 of H, Li and He in TiO₂, SnO₂ and In₂O₃ by 0.42 eV on average (at worst 1.15 too low); and 10 loosely measured ones, most in nitrides, by 0.43 eV on average (at worst 1.15 too low). HSE06 did about as well. None was of a halogen or in HfO₂, ZrO₂ or Al₂O₃, and a measured barrier can include trapping or be along a harder direction. The search can miss a lower form or path. A second one, with other random starts and twice the effort, moved 3 of 97 barriers by over 0.1 eV. VASP, on the same structures, came within 0.02 eV of 18 r²SCAN barriers of closed-shell defects in hosts with a gap, on average, and 0.11 at worst.", "migration_barrier_eV": {"r2SCAN": 0.98, "HSE06": 0.92}, "r2SCAN_barrier_is_for_travel": "in all three dimensions", "directions": {"about": "These are r²SCAN's as relaxed, and those by extent count from form A. Directions and planes are in the conventional cell, and stand for their equivalents, which together may span more dimensions than one path does. All but the lowest had a lighter search, and so are upper bounds.", "r2SCAN_barriers_by_extent_of_travel_eV": {"in all three dimensions": 0.98}}, "path": {"about": "Structures and energies here are r²SCAN's as relaxed, before the final single points, and energies count from form A. A letter stands for all of a form's copies by symmetry, and a hop may be taken either way. Up to five of the lowest forms are listed, with those on the path. Other atoms than those named may lie well off their sites.", "forms": {"A": {"r2SCAN_energy_eV": 0.0, "is": "Ga between the sites, with a displaced Al atom 2.6 Å from it. Nearest to the guest are 4 O at 1.76 to 1.94 Å."}, "B": {"r2SCAN_energy_eV": 0.11, "is": "Ga 0.3 Å from a site of Al, with a displaced Al atom 2.6 Å from it. Nearest to the guest are 4 O at 1.75 to 1.93 Å."}, "C": {"r2SCAN_energy_eV": 0.23, "is": "Ga on a site of Al, with a displaced Al atom 3.0 Å from it. Nearest to the guest are 4 O at 1.81 to 1.91 Å."}, "D": {"r2SCAN_energy_eV": 0.23, "is": "Ga between the sites. Nearest to the guest are 4 O at 1.75 to 1.94 Å."}, "E": {"r2SCAN_energy_eV": 0.25, "is": "Ga between the sites, with a displaced Al atom 2.8 Å from it. Nearest to the guest are 4 O at 1.76 to 1.91 Å."}, "F": {"r2SCAN_energy_eV": 0.53, "is": "Ga between the sites. Nearest to the guest are 2 O at 1.84 Å and 4 O at 2.08 to 2.17 Å."}, "G": {"r2SCAN_energy_eV": 0.63, "is": "Ga between the sites, with a displaced Al atom 2.5 Å from it. Nearest to the guest are 4 O at 1.77 to 1.94 Å."}, "H": {"r2SCAN_energy_eV": 0.69, "is": "Ga between the sites. Nearest to the guest are 4 O at 1.75 to 1.96 Å."}}, "hops": [{"hop": 1, "between": ["A", "F"], "largest_moves": "Al by 0.8 Å and Ga by 0.6 Å", "r2SCAN_energies_along_it_eV": [0.0, 0.1, 0.36, 0.6, 0.53]}, {"hop": 2, "between": ["H", "A"], "largest_moves": "Ga by 1.2 Å", "r2SCAN_energies_along_it_eV": [0.69, 0.78, 0.54, 0.09, 0.0]}, {"hop": 3, "between": ["G", "H"], "largest_moves": "Ga by 0.8 Å", "r2SCAN_energies_along_it_eV": [0.63, 0.72, 0.83, 0.75, 0.69]}, {"hop": 4, "between": ["E", "G"], "largest_moves": "Al by 1.3 Å", "r2SCAN_energies_along_it_eV": [0.25, 0.55, 0.98, 0.81, 0.63], "is_the_highest": true}, {"hop": 5, "between": ["A", "E"], "largest_moves": "Al by 1.2 Å", "r2SCAN_energies_along_it_eV": [0.0, 0.18, 0.74, 0.4, 0.25]}], "a_sequence_of_hops_that_repeats": [1, 1, 2, 3, 4, 5, 2, 3, 4, 5], "at_the_highest_saddle": "Nearest to the guest are 4 O at 1.79 to 1.97 Å."}, "r2SCAN_as_relaxed_by_sites_in_the_supercell_eV": {"80": 0.93, "320": 0.98, "80, for the larger cell's form and saddle": 0.97}, "structures": {"about": "The cells are the host's r²SCAN ones. The atoms are those within 4.5 Å of the guest, in Å from it, as r²SCAN relaxed them. The saddle needn't lie beside the lowest form.", "space_group": "Ia-3d (230)", "conventional_cell_ang": [[12.009, 0.0, 0.0], [0.0, 12.009, 0.0], [0.0, 0.0, 12.009]], "supercell_ang": [[12.009, 12.009, 0.0], [12.009, -12.009, 0.0], [-12.009, 0.0, -12.009]], "lowest_form": ["Ga 0.00 0.00 0.00", "O -0.08 1.74 -0.26", "O 1.73 -0.68 0.51", "O -0.38 -0.68 1.76", "O -1.73 -0.58 -0.65", "O 0.26 0.07 -2.33", "Al -0.84 -1.28 -2.07", "Al 1.31 -0.03 2.25", "O 0.31 -2.36 -1.32", "Al 0.64 2.00 -2.01", "Al -2.45 -1.16 1.11", "Y 0.65 -2.78 1.05", "O 1.35 1.68 2.28", "O 2.40 1.29 -1.59", "Y 2.19 -1.16 -2.06", "Y -2.44 2.08 -0.47", "O -2.88 0.67 1.37", "O -1.74 -2.89 0.72", "Y 0.66 3.41 1.04", "O -1.17 2.55 -2.37", "O -1.77 3.15 1.44", "Al -2.33 1.89 2.54", "Al 3.71 -1.15 1.00", "O -1.12 1.32 3.69", "Al 3.62 1.89 -0.45", "O 1.02 3.73 -1.39", "O 3.02 -0.60 2.76", "O -2.04 -1.75 -3.19", "O -2.72 -1.70 2.86", "O 1.00 -2.41 3.42", "O 4.19 0.67 0.73", "O 1.03 0.03 4.24", "O 3.99 -1.68 -0.76", "Y -0.92 -1.18 4.14", "O -3.55 1.24 -2.30", "O -4.13 -1.47 0.42", "O 3.03 -2.90 1.38", "O 3.06 3.15 0.65"], "highest_saddle": ["Ga 0.00 0.00 0.00", "O 1.63 0.18 0.72", "O -0.75 -1.57 -0.46", "O -0.33 0.96 -1.53", "O -0.71 -0.16 1.83", "Al 0.78 -0.96 2.22", "Al -1.08 2.32 -0.57", "O 0.21 2.65 0.58", "Al -1.11 -1.09 -2.25", "O -2.22 1.53 0.48", "Y -2.61 -1.02 0.88", "O 0.78 -1.23 -2.67", "Al 2.08 2.14 0.98", "Y 2.18 0.59 -2.32", "O -2.80 -0.57 -1.56", "O 1.78 -2.24 1.72", "Y -1.07 2.18 2.43", "O 2.56 2.34 -0.87", "O 1.46 1.77 2.74", "Al 1.99 -2.41 -2.06", "O 3.21 -1.26 -1.47", "Y 3.58 -1.00 0.88", "O 1.41 -3.53 -0.84", "O -1.65 -2.79 -2.54", "O 0.84 -0.56 4.00", "O -1.35 -0.30 -3.89", "Y -0.99 -3.97 -0.61", "O -1.63 3.36 -1.81", "O -2.23 -3.31 1.25", "O -0.43 -2.54 3.38", "O 3.83 1.49 1.28", "Y -1.00 2.11 -3.63", "Al -1.16 -0.94 4.05", "O 1.39 2.45 -3.33"]}, "warnings_in_any_run_including_those_set_aside": {"cutoff_below_recommended": "The cutoff of 420 eV is below the recommended 500 eV.", "changed_orbitals": "An atom's p, d or f electrons moved to other orbitals or atoms between two SCF runs.", "neb_end_point": "The first end point is at least 0.201 eV higher than another geometry on the same side of the energy maximum, so the barrier from this end point is underestimated.", "lost_moment": "An atom or the cell lost its initial magnetic moment."}, "run_times": ["a first look at one charge, with several r²SCAN relaxations side by side, in our DFT code (81 atoms): 114 s on 16 vCPUs (AMD EPYC).", "a stretch of the search, which is many r²SCAN relaxations and elastic bands, in our DFT code, 3 runs (81 to 321 atoms): 1,897 to 6,335 s each on 16 vCPUs (AMD EPYC).", "r²SCAN single point, in our DFT code, 2 runs (81 atoms): 15 to 19 s each on 16 vCPUs (AMD EPYC).", "r²SCAN single point, at the higher cutoff and on the finer mesh, in our DFT code, 8 runs (321 atoms): 77 to 98 s each on 16 vCPUs (AMD EPYC).", "relaxations in r²SCAN and then in HSE06, in our DFT code, 2 runs (81 atoms): 45 to 54 s each on 16 vCPUs (AMD EPYC).", "elastic bands in r²SCAN and then in HSE06, with their ends' relaxations, in our DFT code, 6 runs (81 atoms): 177 to 223 s each on 16 vCPUs (AMD EPYC).", "HSE06 single point, in our DFT code (81 atoms): 33 s on 16 vCPUs (AMD EPYC).", "r²SCAN single points that test a closed shell against spin-polarised states, in our DFT code, 3 runs (81 to 321 atoms): 39 to 177 s each on 16 vCPUs (AMD EPYC)."]}